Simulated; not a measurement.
{"formula": "Ni6Pt12Cu", "space_group": "R-3", "property": "electric field gradients and quadrupole couplings", "method": {"name": "r²SCAN", "program": "our DFT code", "known_error": "These runs use our DFT code's usual PAW data, as the ground state did."}, "notes": ["The gradients are for atoms at rest. Vzz is the tensor's principal value of largest size. A coupling is the size of eQVzz/h, for the isotope's tabulated quadrupole moment Q (Stone, IAEA, INDC(NDS)-0833, 2021). A site's number counts its element's sites in the structure's order.", "Spin–orbit coupling is left out, which can move the gradients at and beside Pt. In our tests it moved some heavy elements' by next to nothing, and Bi's in Bi₂Se₃ by over half.", "The gradients are those of the magnetic state, whose order, uneven filling of the orbitals or slight distortion can give a site a gradient or an asymmetry that the structure's symmetry forbids. Where it makes a site's atoms differ, the largest is given. An NQR line leaves out the hyperfine field of that order, which would split it.", "The remaining notes are on the crystal's structure and ground state.", "r²SCAN can give a metal moments that are too large, or that the real one lacks, and can choose the wrong order."], "caution": "Some of these results are doubtful; see the notes after them.", "values": {"sites": {"Ni": {"Vzz_1e21_V_per_m2": -3.48, "asymmetry": 0.33, "isotope": "61Ni", "quadrupole_coupling_size_MHz": 13.6, "highest_NQR_line_MHz": 6.95}, "Pt1": {"Vzz_1e21_V_per_m2": -4.25, "asymmetry": 0.94, "Vzz_axis": "at 54° to its shortest bond (to Ni)"}, "Pt2": {"Vzz_1e21_V_per_m2": 3.85, "asymmetry": 0.7, "Vzz_axis": "at 75° to its shortest bond (to Ni)"}, "Cu": {"Vzz_1e21_V_per_m2": -0.87, "asymmetry": 0.0, "isotope": "63Cu", "quadrupole_coupling_size_MHz": 4.65, "highest_NQR_line_MHz": 2.33}}}, "structure": {"cell": {"a": 11.723, "c": 6.638}, "sites": [["Ni", "18f", 0.0352, 0.2824, 0.3328], ["Pt", "18f", 0.0129, 0.141, 0.6656], ["Pt", "18f", 0.067, 0.5617, 0.6691], ["Cu", "3a", 0, 0, 0]], "relaxed_in": "r²SCAN", "starting_structure": "a calculated one from the Alexandria database"}, "ground_state": {"method": "r²SCAN", "program": "our DFT code", "energy_above_hull_meV_per_atom": 44, "magnetic_order": "ferromagnetic"}, "notes_on_the_results": {"notes": ["By Löwdin's projections in our DFT code, Pt1's d orbitals hold 8.99 electrons, and dxy + dx²−y² − (dxz + dyz)/2 − dz² is +0.06, with z along the axis of Vzz; Pt2's d orbitals hold 9.02 electrons, and dxy + dx²−y² − (dxz + dyz)/2 − dz² is −0.06, with z along the axis of Vzz. These counts move charge from anions to cations, so they compare only between sites with like neighbours, and to about 0.03 electron. A positive imbalance makes Vzz more positive, but uneven p orbitals, which aren't counted, often outweigh it.", "The gradient at Pt1 and Pt2 is what is left of large parts that cancel.", "The gradient at Ni is less sure than the known error says. In our repeats of gradients over 0.3 × 10²¹ V/m² that passed our other checks, our DFT code's and VASP's sizes differed by over a quarter at 17 of 48 sites of Ni, against 4% of the sites of most other elements.", "At Ni and Cu, a coarser mesh of k-points may change the gradient by up to a quarter, or by 0.04 × 10²¹ V/m² where it is small.", "We haven't compared a gradient at Pt1 and Pt2 with measurement, so the known error doesn't cover it.", "Where the asymmetry is near 1, Vzz's sign and axis say little."]}, "run_times": {"this_property": ["Our DFT code, r²SCAN single point with electric field gradients (19 atoms, 864 k-points, spin-polarised): 4.0 min on 16 vCPUs (Intel Xeon).", "Our DFT code, r²SCAN single point with electric field gradients on a coarser k-mesh as a check (19 atoms, 392 k-points, spin-polarised): 80 s on 16 vCPUs (Intel Xeon).", "Our DFT code, r²SCAN single point (19 atoms, 432 k-points, spin-polarised): 3.8 min on 16 vCPUs (Intel Xeon).", "Together these used 2.4 vCPU-hours."]}}